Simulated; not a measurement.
{"formula": "Cs4ZnBi2", "space_group": "C222_1", "property": "electric field gradients and quadrupole couplings", "method": {"name": "r²SCAN+rVV10", "program": "dft", "known_error": "In our tests on 74 crystals, 83 quadrupole couplings of various elements lay typically 10% from the measured ones, and within 25% four times in five, though small ones can be far off."}, "notes": ["The gradients are for atoms at rest. Vzz is the tensor's principal value of largest size. A coupling is the size of eQVzz/h, for the isotope's tabulated quadrupole moment Q (Stone, IAEA, INDC(NDS)-0833, 2021, and for Bi arXiv:2503.19488). A site's number counts its element's sites in the structure's order. The gradients are calculated with harder PAW data than usual, which can change the gradients at elements other than Bi by about a tenth.", "Spin–orbit coupling is left out, which can move the gradients at and beside Bi. In our tests it moved some heavy elements' by next to nothing, and Bi's in Bi₂Se₃ by over half.", "The remaining notes are on the crystal's structure and ground state.", "Without spin–orbit coupling, the gap in r²SCAN+rVV10 of a compound of Pb, Bi or Po can be far wider than the real one, as it is in PbTe and Bi₂Te₃.", "With spin–orbit coupling a gap in r²SCAN+rVV10 is usually too narrow, so it needn't be nearer the real one than the gap without."], "caution": "The crystal's structure or ground state is in some doubt; see the notes after the results.", "structure": {"cell": {"a": 6.778, "b": 11.41, "c": 17.686}, "sites": [["Cs", "4a", 0.0991, 0, 0], ["Cs", "4b", 0, 0.0019, 0.25], ["Cs", "8c", 0.0888, 0.3337, 0.8921], ["Zn", "4b", 0, 0.3366, 0.25], ["Bi", "8c", 0.0954, 0.328, 0.1104]], "relaxed_in": "r²SCAN+rVV10", "starting_structure": "a calculated one, made by putting other elements into a structure from the Materials Project or the Crystallography Open Database and relaxing it with the learned potential PET-OMat"}, "values": {"sites": {"Cs1": {"Vzz_1e21_V_per_m2": 4.61, "asymmetry": 0.35, "isotope": "133Cs", "quadrupole_coupling_size_MHz": 0.382, "highest_NQR_line_MHz": 0.081}, "Cs2": {"Vzz_1e21_V_per_m2": 5.33, "asymmetry": 0.13, "isotope": "133Cs", "quadrupole_coupling_size_MHz": 0.442, "highest_NQR_line_MHz": 0.095}, "Cs3": {"Vzz_1e21_V_per_m2": 6.94, "asymmetry": 0.33, "isotope": "133Cs", "quadrupole_coupling_size_MHz": 0.576, "highest_NQR_line_MHz": 0.122}, "Zn": {"Vzz_1e21_V_per_m2": -13.5, "asymmetry": 0.0, "isotope": "67Zn", "quadrupole_coupling_size_MHz": 39.7, "highest_NQR_line_MHz": 11.9}, "Bi": {"Vzz_1e21_V_per_m2": 28.4, "asymmetry": 0.51, "Vzz_axis": "towards a neighbouring Zn", "isotope": "209Bi", "quadrupole_coupling_size_MHz": 290, "highest_NQR_line_MHz": 47.3}}}, "ground_state": {"method": "r²SCAN+rVV10", "program": "dft", "energy_above_hull_meV_per_atom": 0, "magnetic_order": "none"}, "notes_on_the_results": {"notes": ["By Löwdin's projections, Bi's p orbital along the axis of Vzz holds 1.26 electrons, and the two across it 1.40 each on average. These counts move charge from anions to cations, so they compare only between sites with like neighbours, and to about 0.03 electron. In our tests an imbalance of under 0.2 electron followed the gradient poorly.", "The remaining notes are on the crystal's structure and ground state.", "Learned potentials relaxed some other structures of this formula and put them higher, and DFT didn't calculate them, so one may still be lower."]}, "run_times": {"this_property": ["r²SCAN+rVV10 single point with electric field gradients (14 atoms, 72 k-points, 800 eV cutoff): 65 s on 16 vCPUs (AMD EPYC).", "r²SCAN+rVV10 single point (14 atoms, 72 k-points): 26 s on 16 vCPUs (AMD EPYC).", "Together these used 24 vCPU-minutes."]}}